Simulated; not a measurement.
{"formula": "Sr2TaN3", "space_group": "C2/c", "property": "point defect", "of": {"defect": "Ta vacancy"}, "method": {"name": "HSE06 supercell at one k-point, with the atoms held where r²SCAN left them after a search in PBEsol, and corrected for its size", "program": "VASP 6.6.1, with our DFT code for the band gap and the permittivities, and pydefect 0.10.1 for the correction", "known_error": "This sort of defect wasn't checked systematically, but donors' levels deeper than 0.1 eV were 0.3 eV from measured ones on average, and anion vacancies' 0.5 eV."}, "notes": ["Charges from +3 to −5 were calculated, in a supercell of 72 atoms whose images lie 10.6 Å apart. There, at one mean-value k-point, away from Γ, VASP relaxed 77 defect structures with PBEsol, and then, with r²SCAN, the best at each charge that the defect held. A relaxation stops, often at its first step in the second functional, once it is predicted to gain under 4 meV more in the first or 8 meV in the second, and that gain is counted. One that runs out of steps may have up to 50 meV left. The size correction (after Kumagai and Oba) uses a static permittivity of 12.4 to 15.8 by axis.", "Only the nearest neighbours are listed, so longer bonds may be left out.", "The remaining notes are on the crystal's structure and ground state.", "The gap in r²SCAN is typically 20 to 30% too narrow, by our tests."], "caution": "Some of these results are doubtful; see the notes after them.", "values": {"host_band_gap_eV": 3.51, "stable_charges": null, "transition_levels": [{"charges": "+3/+1", "above_valence_band_eV": 1.22, "below_conduction_band_eV": 2.29}, {"charges": "+1/0", "above_valence_band_eV": 1.79, "below_conduction_band_eV": 1.72}, {"charges": "0/-1", "above_valence_band_eV": 2.64, "below_conduction_band_eV": 0.87}, {"charges": "-1/-2", "above_valence_band_eV": 2.82, "below_conduction_band_eV": 0.7}, {"charges": "-2/-5", "above_valence_band_eV": null, "below_conduction_band_eV": null}]}, "structure": {"cell": {"a": 6.014, "b": 11.276, "c": 12.593, "beta": 92.23}, "sites": [["Sr", "8f", 0.2309, 0.116, 0.4234], ["Sr", "8f", 0.2445, 0.2013, 0.8594], ["Ta", "8f", 0.2347, 0.4982, 0.3364], ["N", "4e", 0, 0.5822, 0.25], ["N", "4e", 0, 0.9999, 0.25], ["N", "8f", 0.1714, 0.3373, 0.3745], ["N", "8f", 0.2117, 0.0934, 0.0411]], "relaxed_in": "r²SCAN", "starting_structure": "a measured one from the Crystallography Open Database"}, "ground_state": {"method": "r²SCAN", "program": "our DFT code", "energy_above_hull_meV_per_atom": 0, "magnetic_order": "none"}, "notes_on_the_results": {"notes": ["VASP then ran HSE06 on nine of the defect's structures and on the perfect cell, with the atoms held. Those are the states that were stable in r²SCAN or might become so, and the hybrid hasn't tested any other charge. The valence-band top is the perfect cell's highest level, moved by r²SCAN's step from its k-point to the true top, and the gap of 3.5 eV is HSE06's by our DFT code. These values leave out spin–orbit coupling, which hardly changes the ground state's gap.", "The study in r²SCAN has these doubts. The closed shell at a charge of −3 came out unstable beside a stable open one, from whose structure it wasn't started. So a lower form or spin of it may have been missed, and its energy and levels aren't settled. With the Fermi level at the conduction-band bottom, Sr on Ta's site and a distant vacancy of Sr together cost 0.5 eV less, so there this vacancy may turn into such a pair. The hybrid ran only on its structures, so a level beside a charge of −3 isn't settled here either.", "As the Fermi level rises through the gap, the defect's charge seems to go from +3 to +1, then 0, then −1, then −2, then −5. (+3/+1) lies 1.22 eV above the valence-band top and 2.29 eV below the conduction-band bottom. It takes more than one electron at once (negative U), and there the charge +2 lies 0.31 eV higher. (+1/0) lies 1.79 eV above the valence-band top and 1.72 eV below the conduction-band bottom. (0/−1) lies 2.64 eV above the valence-band top and 0.87 eV below the conduction-band bottom. (−1/−2) lies 2.82 eV above the valence-band top and 0.70 eV below the conduction-band bottom. (−2/−5) isn't settled, and came out 2.83 eV above the valence-band top and 0.68 eV below the conduction-band bottom. It takes more than one electron at once, but there the charge −3 lies 0.04 eV higher and −4 lies 0.02 eV higher, so near that a negative U isn't shown.", "Counting from the valence-band top, the study from r²SCAN's energies, in the same gap, has (+3/+1) at 1.09 eV; (+1/0) at 1.68 eV; (0/−1) at 2.55 eV; (−1/−4) at 2.74 eV; (−4/−5) at 2.83 eV. Not all of that study's levels are settled.", "At a charge of −5, its 4 nearest N (at first 1.90 to 1.99 Å away) move by 0.2 to 0.4 Å outwards. At a charge of −2, with one unpaired electron and 79% of the atoms' spin on two N, one N atom nearby moves 2.0 Å, and then has 1 N at 1.32 Å. At a charge of −1, one N atom nearby moves 2.4 Å, into the empty site, and then has 1 N at 1.23 Å. At a charge of 0, with one unpaired electron and 87% of the atoms' spin on two N, one N atom nearby moves 2.3 Å, into the empty site, and then has 1 N at 1.19 Å. At a charge of +1, one N atom nearby moves 2.1 Å, into the empty site, and then has 2 N at 1.29 to 1.39 Å.", "At a charge of +2, HSE06 leaves a force of 1.5 eV/Å, net of any in the perfect cell, on an atom of a localised state that misses being stable by 0.31 eV, so that state might gain up to some tenths of an eV by relaxing.", "At a charge of −3 or above, the vacancy's holes can bond the anions around it in many ways. So further starting structures brought those anions together, or moved one towards the empty site. The most promising new structures, if any, were also relaxed in r²SCAN, and count where it finds them clearly lower. A still lower one isn't ruled out. At a charge of −5 the correction for the cell's size is 3.8 eV. It takes the charge as a point, and hasn't been tested here at so high a charge, so what rests on that state is less sure than usual.", "The charge −1 is stable by only 0.09 eV, which is within this method's error, so it may not be stable at all. HSE06 often makes so wide a gap too narrow, by a few tenths of an eV or, in the widest, by over 2 eV, so levels may lie further from one edge or both than is given, and one just inside the true gap may be missed.", "The remaining notes are on the crystal's structure and ground state.", "An estimate puts this formula's other structure higher. It rests on a stored DFT result in our DFT code's r²SCAN+rVV10, shifted by a fit to the scale of our DFT code's r²SCAN. Only the shift depends on a structure that a learned potential relaxed."]}, "run_times": {"this_property": ["Our DFT code, r²SCAN single point (24 atoms, 24 k-points): 18 s on 4 vCPUs (AMD EPYC).", "Our DFT code, HSE06 single point with band energies (24 atoms, 24 k-points, bands at 6 k-points): 3.8 min on 16 vCPUs (AMD EPYC).", "Our DFT code, r²SCAN single point with band energies (24 atoms, 50 k-points, bands at 4 k-points): 10 s on 16 vCPUs (AMD EPYC).", "Our DFT code, r²SCAN DFPT Γ-point phonons, permittivity and Born charges with their ground state (24 atoms, 40 k-points, further k-points of its own for the field's response): 67 s on 16 vCPUs (AMD EPYC).", "pydefect, finite-size charge corrections, 97 runs: 2 to 4 s each on 4 vCPUs, summing to 4.1 min.", "Its runs, timed or not, include those on the perfect crystal, and the semilocal search for the defect's structures."]}}